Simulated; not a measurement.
{"material": "A monolayer of TaOFCl (F above, Cl below), of NbOI₂'s type", "series": ["Monolayers of NbOI₂'s type, with X, F and Cl (F above, Cl below): the element X changes"], "method": "Plane-wave PAW DFT in VASP, with static nuclei and a dipole correction, for a free-standing layer. It's relaxed in r²SCAN+rVV10 at 700 eV and 8×6 k-points, and everything is relaxed again in each of r²SCAN, PBEsol and LDA. The polar form's lattice is relaxed. HSE06 gives single points on the r²SCAN+rVV10 structures, at 450 eV and 6×4 k-points. Levels are generalised Kohn–Sham ones, on the mesh and the lines of symmetry, or for HSE06 on its mesh and at the main method's edges and valleys. Spin–orbit coupling is left out unless it's named, and starts with spin were tried in r²SCAN+rVV10. The layer's type of structure is assumed, and it may never have been made in that form. The polar form is tested by shaking it and relaxing it again without symmetry, in one cell. A reversal is the same in every cell, on the polar form's lattice. Its path is a climbing-image elastic band without symmetry, by way of the lowest of several forms that lie midway between the polarities. Any other of those that lies under that band's top gets a band too, and the lowest top, to within 1%, is the barrier. It's tested for a lower way beside it, by its curvatures or, if it's a midway form, by a shake. HSE06's barrier is only the highest of its energies at the summits and wells of r²SCAN+rVV10's path, and not its own saddle's. Real layers switch by nuclei and moving walls, so the barrier gives no coercive field or Curie temperature. The FFT grids are set by hand, so that compared runs share them, and VASP warns wherever one is under its accurate size.", "definitions": "The layer has metal–oxygen chains along x, which halogens bridge along y, in a rectangular cell of 8 atoms. Its polar shift is the metals' along x, from midway between their oxygens. The pairing is the difference between the long and short metal–metal distances along y. The polarisation is the dipole per area, from Berry phases on the straight way from no shift, and the effective charge is a metal's share of that dipole over the shift. The potential's step is the electrostatic potential in the vacuum above less that below, and so is positive where the dipole points up. An electron's vacuum level is that much higher below than above.", "known_errors": ["Against measurements, r²SCAN+rVV10's mean absolute error, as a share of their mean, is 0.4% for lattice constants (16 values; 8% in changes between like cases, with 15 of 16 the right way; mark met); 21% for polar displacements in the types of NbOI₂ and CuInP₂S₆ (8 values, mostly too low; 33% in changes between like cases, with 5 of 5 the right way; mark missed); 5% for the metals' pairing in NbOI₂'s type (3 values, mostly too high; 16% in changes between like cases, with 3 of 3 the right way; mark met); and it's right on whether one cell is polar, antipolar or centred for 17 of 17 compounds (mark met). The marks are our own, and were set beforehand. Nearly all those measurements are of bulk crystals, and some at room temperature. They don't include the lattices of SnS, SnSe, GeS or GeSe, on which the methods differ far more.", "Polarisations and barriers weren't checked against measurements. In an early sample of these monolayers, r²SCAN+rVV10's barriers differ from the RPA's by 4.6% (4 cases, mostly above, and 8% at worst). A barrier depends steeply on the lattice. Repeats with other shakes and four times the search found no lower form, and moved the relaxed barriers by up to 0.2 meV a cell in SnS, GeSe and In₂Se₃, and 2.5 meV (0.9%) in CuInP₂S₆.", "In an early sample, Quantum ESPRESSO differs from VASP by 0.1% (2 cases, mostly below, and 0.8% at worst) in the polarisation, and 3.0% (2 cases, and 47% at worst) in the barrier. Each such percentage is the sum of the differences' sizes over the sum of the values'. A later case can differ by more than the sample's worst.", "Band edges and gaps weren't checked against measurements. These methods' gaps, HSE06's included, are usually under a free layer's quasiparticle gap."], "verdict": {"r²SCAN+rVV10": "It has no polar well of 0.1 meV a cell or more.", "r²SCAN": "It has no polar well of 0.1 meV a cell or more.", "PBEsol": "It has no polar well of 0.1 meV a cell or more.", "LDA": "It has no polar well of 0.1 meV a cell or more.", "methods_agree_on_whether_it_has_a_stable_polar_form": "yes"}, "form_relaxed_from_a_polar_start": {"r²SCAN+rVV10": {"lattice_A": [3.819, 6.279], "thickness_A": 3.53, "polar_shift_A": 0.0, "pairing_A": 0.697}, "r²SCAN": {"lattice_A": [3.824, 6.304], "thickness_A": 3.53, "polar_shift_A": 0.0, "pairing_A": 0.71}, "PBEsol": {"lattice_A": [3.828, 6.268], "thickness_A": 3.51, "polar_shift_A": 0.0, "pairing_A": 0.669}, "LDA": {"lattice_A": [3.808, 6.217], "thickness_A": 3.48, "polar_shift_A": 0.0, "pairing_A": 0.647}, "r²SCAN+rVV10_bonds_A": ["Ta: 2 O at 1.91, 1 F at 2.10, 1 F at 2.14, 1 Cl at 2.40, 1 Cl at 2.47"], "potential's_step_V": {"r²SCAN+rVV10": -1.079, "r²SCAN": -1.063, "PBEsol": -1.089, "LDA": -1.136, "HSE06": -1.183}, "gap_eV": {"r²SCAN+rVV10": 0.855, "r²SCAN": 0.86, "PBEsol": 0.44, "PBEsol with spin–orbit coupling": 0.424, "LDA": 0.377, "HSE06": 1.62}, "valence_and_conduction_edges_against_the_vacuum_above_eV": {"r²SCAN+rVV10": [-6.321, -5.466], "r²SCAN": [-6.316, -5.456], "PBEsol": [-5.978, -5.538], "PBEsol with spin–orbit coupling": [-5.999, -5.575], "LDA": [-6.175, -5.797], "HSE06": [-6.882, -5.262]}, "their_places": {"r²SCAN+rVV10": ["S", "Y"], "PBEsol with spin–orbit coupling": ["0.92 of the way from X to S", "0.92 of the way from Γ to Y"], "HSE06": ["S", "Y"]}}, "other_forms'_energies_on_that_lattice_meV_per_cell": {"with no polar shift": {"r²SCAN+rVV10": 0.0, "r²SCAN": -0.03, "PBEsol": 0.01, "LDA": 0.0}, "with the cell's two metals shifted opposite ways": {"r²SCAN+rVV10": "relaxes to no shift", "r²SCAN": "relaxes to no shift", "PBEsol": "relaxes to no shift", "LDA": "relaxes to no shift"}}, "other_forms'_energies_on_their_own_lattices_meV_per_cell": {"with no polar shift": {"r²SCAN+rVV10": 0.0, "r²SCAN": -0.03, "PBEsol": 0.01, "LDA": 0.0}, "with the cell's two metals shifted opposite ways": {"r²SCAN+rVV10": "relaxes to no shift", "r²SCAN": "relaxes to no shift", "PBEsol": "relaxes to no shift", "LDA": "relaxes to no shift"}}, "other_forms_in_larger_cells": {"search": "The learned potential PET-MAD relaxed 96 shaken starts in cells of 1×1, 2×1 and 1×2, on the polar form's lattice. It found no other form lower than 10 meV an atom above the polar one."}, "r²SCAN+rVV10_structure_relaxed_from_a_polar_start": {"cell_A": [[3.8192, 0.0, 0.0], [0.0, 6.2787, 0.0], [0.0, 0.0, 18.0]], "fractional_positions": {"Ta": "0.0129 0.7778 0.5105; 0.0129 0.2222 0.5105", "O": "0.5129 0.7635 0.5167; 0.5129 0.2365 0.5167", "F": "0.0129 0.0000 0.5981; 0.0128 0.5000 0.5795", "Cl": "0.0130 0.0000 0.4019; 0.0130 0.5000 0.4131"}}, "run_times": ["r²SCAN+rVV10 relaxation in VASP, 4 runs (8 atoms): 175 to 1,379 s each on 16 vCPUs (AMD EPYC, Intel Xeon).", "r²SCAN+rVV10 single point and bands in VASP (8 atoms): 201 s on 32 vCPUs (AMD EPYC).", "r²SCAN+rVV10 relaxation in VASP, 3 runs (8 atoms): 851 to 1,041 s each on 32 vCPUs (AMD EPYC, Intel Xeon).", "r²SCAN relaxation in VASP, 4 runs (8 atoms): 252 to 3,180 s each on 16 vCPUs (AMD EPYC, Intel Xeon).", "r²SCAN single point and bands in VASP (8 atoms): 478 s on 32 vCPUs (AMD EPYC).", "r²SCAN relaxation in VASP, 3 runs (8 atoms): 668 to 1,236 s each on 32 vCPUs (AMD EPYC).", "PBEsol relaxation in VASP, 3 runs (8 atoms): 192 to 1,489 s each on 8 vCPUs (AMD EPYC).", "PBEsol single point and bands in VASP (8 atoms): 267 s on 16 vCPUs (AMD EPYC).", "PBEsol single point and bands with spin–orbit coupling in VASP (8 atoms): 850 s on 32 vCPUs (AMD EPYC).", "PBEsol relaxation in VASP, 3 runs (8 atoms): 645 to 910 s each on 16 vCPUs (AMD EPYC).", "LDA relaxation in VASP, 3 runs (8 atoms): 142 to 1,354 s each on 8 vCPUs (AMD EPYC, Intel Xeon).", "LDA single point and bands in VASP (8 atoms): 224 s on 16 vCPUs (Intel Xeon).", "LDA relaxation in VASP, 3 runs (8 atoms): 599 to 1,826 s each on 16 vCPUs (AMD EPYC).", "HSE06 single point in VASP (8 atoms): 617 s on 32 vCPUs (AMD EPYC).", "r²SCAN+rVV10 single points with spin in VASP (8 atoms): 1,532 s on 16 vCPUs (AMD EPYC).", "a search for other forms with the learned potential PET-MAD (16 atoms): 112 s on 16 vCPUs (AMD EPYC)."]}